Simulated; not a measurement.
{"formula": "Sc6TeSe5", "space_group": "C2/m", "property": "plasma frequency and Fermi velocity", "method": {"name": "r²SCAN", "program": "The DFT code and BoltzTraP2 26.3.1", "known_error": "In our tests on 28 metals, its plasma frequencies missed the measured ones by 13% in the median and were mostly too high, most of all in the magnets Fe and FeSn, at 1.7 and 2.6 times the measured."}, "notes": ["BoltzTraP2 interpolated the bands from 4906 irreducible k-points. The sums over the Fermi surface are at 300 K, without spin–orbit coupling. The plasma frequency is Drude's, unscreened. All electrons are taken to have one mean free path λ, which isn't calculated. Correlations that make electrons heavier are left out."], "values": {"plasma_frequency_eV": 3.45, "rms_fermi_velocity_1e5_m_per_s": 4.07, "resistivity_times_mean_free_path_1e-16_ohm_m2": 18.1, "lowest_plasma_frequency_eV": 2.66, "highest_plasma_frequency_eV": 3.8, "resistivity_times_mean_free_path_along_best_axis_1e-16_ohm_m2": 15.2, "resistivity_times_mean_free_path_along_worst_axis_1e-16_ohm_m2": 28.0}, "structure": {"cell": {"a": 6.782, "b": 11.763, "c": 6.777, "beta": 109.58}, "sites": [["Sc", "4i", 0.2629, 0, 0.7359], ["Sc", "8j", 0.2328, 0.3257, 0.7257], ["Te", "2a", 0, 0, 0], ["Se", "2d", 0, 0.5, 0.5], ["Se", "4g", 0, 0.3313, 0], ["Se", "4h", 0, 0.1589, 0.5]], "relaxed_in": "r²SCAN", "starting_structure": "a calculated one from the Alexandria database"}, "ground_state": {"method": "r²SCAN", "program": "dft", "energy_above_hull_meV_per_atom": 56, "magnetic_order": "none"}, "notes_on_the_results": {"notes": ["The plasma frequency is 3.80 eV at 4° from a, 3.77 along b and 2.66 at 4° from the normal to the ab plane, with a root mean square of 3.45. On their own k-mesh, these sums have 0.58 states per eV and atom at the Fermi level.", "The resistivity times λ is 15.2 × 10⁻¹⁶ Ω m² at 5° from a, 15.5 along b and 28.0 at 5° from the normal to the ab plane, with a harmonic mean of 18.1."]}, "run_times": {"this_property": ["r²SCAN single point with band energies, 11 runs (12 atoms, 192 k-points): from 15 s (bands at 94 k-points) to 1.8 min (bands at 1,686 k-points) on 16 vCPUs (AMD EPYC), summing to 8.5 min.", "BoltzTraP2, band interpolation and Boltzmann transport, 4 runs (12 atoms, 8 bands): from 6 s (94 irreducible k-points) to 14 s (1,686 irreducible k-points) on 4 vCPUs (AMD EPYC), summing to 32 s.", "BoltzTraP2, band interpolation and Boltzmann transport (12 atoms, 8 bands, 4,906 irreducible k-points): 1.9 min on 32 vCPUs (Intel Xeon).", "Together these used 3.3 vCPU-hours."]}}